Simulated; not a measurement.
{"formula": "TaNbSi4", "space_group": "C2/m", "property": "orbital make-up of the electronic states", "method": {"name": "r²SCAN, with Löwdin's projections of the states", "program": "our DFT code", "known_error": "In our tests on 61 crystals, our DFT code and VASP agreed within 0.05 eV on a centre and 1 point on a share nine times in ten, but another choice of orbitals often changes a share by 10 to 60% of itself, and typically moves a centre by 0.1 eV, or by 0.3 for an early metal's d and 0.7 for a metal's p."}, "notes": ["Our DFT code projects the states on free atoms' orbitals, made orthogonal by Löwdin's method, and our own script averages over energy, so counts and shares are approximate.", "A shell's centre is the mean energy of the middle 80% of its filled states, over all its element's atoms, and its marks are the means around their 10% and 90% points. Its count includes its share of the bonds, so a formally empty shell has one too.", "Energies are from the Fermi level, and states are counted down to −17 eV. A shell may have gaps between its marks, so its centre is a mean and needn't be a level. Weight in a distant band can pull a mark far out, and the centre too.", "Densities of states are of both spins, and are converged to about 5%, except beside narrow peaks and in dips. Those at the Fermi level are averaged over about 0.1 eV, so beside a steep edge they take in its tail.", "The rest of the states lies in shells that aren't named, such as most elements' outer s, or in no orbital, as between the atoms. Most metals' empty p shells aren't projected on, so their neighbours' counts and shares take in part of that weight.", "These states are calculated without spin–orbit coupling, which would split Ta 5d."], "structure": {"cell": {"a": 8.811, "b": 3.269, "c": 6.539, "beta": 111.78}, "sites": [["Ta", "2a", 0, 0, 0], ["Nb", "2c", 0, 0, 0.5], ["Si", "4i", 0.3313, 0, 0.1661], ["Si", "4i", 0.3315, 0, 0.6654]], "relaxed_in": "r²SCAN", "starting_structure": "a calculated one from the Alexandria database"}, "values": {"filled_shells": {"Ta 5d": {"electrons_per_atom": 4.3, "centre_eV": -2.42, "lower_mark_eV": -7.2, "upper_mark_eV": -0.6}, "Nb 4d": {"electrons_per_atom": 4.6, "centre_eV": -2.33, "lower_mark_eV": -7.1, "upper_mark_eV": -0.6}, "Si 3p": {"electrons_per_atom": 2.7, "centre_eV": -3.66, "lower_mark_eV": -8.8, "upper_mark_eV": -0.9}}, "states_at_the_fermi_level_per_eV_per_atom": 0.27, "mean_states_per_eV_per_atom_in_ranges_from_the_fermi_level": {"−1.5 to 0 eV": 0.8, "−0.3 to 0 eV": 0.3, "0 to 0.3 eV": 0.25, "0 to 1.5 eV": 0.24}, "shares_at_the_fermi_level_percent": {"Nb 4d": 32, "Ta 5d": 30, "Si 3p": 30, "the rest": 8}, "states_at_the_fermi_level_per_eV_per_atom_of_its_element": {"Ta 5d": 0.5, "Nb 4d": 0.52, "Si 3p": 0.12}}, "ground_state": {"method": "r²SCAN", "program": "our DFT code", "energy_above_hull_meV_per_atom": 100, "magnetic_order": "none"}, "notes_on_the_results": {"notes": ["Within 1.5 eV of the Fermi level the density of states, per eV and atom and averaged over about 0.1 eV, is highest (1.52) at −1.05 eV. It stays above half of that from −1.83 to −0.78 eV, which reaches beyond those 1.5 eV. Within 1.5 eV of the Fermi level it is lowest (0.21) at +0.55 eV."]}, "run_times": {"this_property": ["Our DFT code, r²SCAN single point with density of states (6 atoms, 864 k-points, 5,324-point k-mesh for the density of states): 20 s on 16 vCPUs (AMD EPYC)."]}}